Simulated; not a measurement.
{"formula": "Sr2RuO4", "space_group": "I4/mmm", "property": "sound speeds, the Debye temperature, and rough estimates of the thermal conductivity", "method": {"name": "Christoffel's equation for sound, starting from the crystal as relaxed in r²SCAN+rVV10", "program": "dft", "run_in": "r²SCAN+rVV10", "by_quantity": ["Debye temperature, longitudinal speed of sound, transverse speed of sound: r²SCAN+rVV10, from the elastic constants"], "in_general": "The elastic constants, from strained cells in the ground state's own method, give the speeds and the Debye temperature. Cahill's model gives the conductivity of a glass, and Slack's formula a rough one for the crystal, with no scattering calculated and the anharmonicity guessed from Poisson's ratio. In our test on 51 measured crystals, with r²SCAN's elastic constants, Slack's was typically off by a factor of 2.6, either way. The ground state's own program gives the stresses. Our own scripts fit the elastic constants to them, and apply the published formulas.", "caveats": ["The ground state's runs didn't search the filling of the open d or f shell, so a state of lower energy, perhaps with a gap, may have been missed."]}, "values": {"longitudinal_sound_speed_of_a_polycrystal_in_km/s": 6.53, "shear_sound_speed_of_a_polycrystal_in_km/s": 3.63, "Debye_mean_of_the_sound_speeds_in_km/s": 4.01, "highest_sound_speed_in_any_direction_in_km/s": 7.15, "lowest_sound_speed_in_any_direction_in_km/s": 3.19, "acoustic_impedance_of_a_polycrystal_in_MRayl": 38.9, "Debye_temperature_from_the_elastic_constants_in_K": 501, "least_lattice_thermal_conductivity_at_300_K_by_Cahill's_model_in_W/(m_K)": 1.13, "lattice_thermal_conductivity_at_300_K_by_Slack's_formula_in_W/(m_K)": null}, "structure": {"cell": {"a": 3.874, "c": 12.652}, "sites": [["Sr", "4e", 0, 0, 0.3538], ["Ru", "2a", 0, 0, 0], ["O", "4c", 0, 0.5, 0], ["O", "4e", 0, 0, 0.1621]], "relaxed_in": "r²SCAN+rVV10", "starting_structure": "a measured one from the Crystallography Open Database"}, "notes_on_the_results": {"notes": ["Sound, from the elastic constants by the DFT code's r²SCAN+rVV10: in a polycrystal 6.53 km/s lengthwise and 3.63 in shear, from a bulk modulus of 149 GPa, a shear modulus of 78.3 GPa and a density of 5.95 g/cm³. Its acoustic impedance is 38.9 MRayl.", "The three waves' speeds in km/s are 7.15, 3.31 and 3.19 along a; 6.71, 3.31 and 3.31 along c. Over all directions they range from 3.19 to 7.15.", "Debye temperature: 501 K, from a mean speed of 4.01 km/s, which is over the single crystal's directions and weights the slowest waves most.", "Cahill's model gives 1.13 W/(m K) at 300 K for the conductivity that its lattice would have as a glass, which is roughly the least that it could have.", "In r²SCAN+rVV10 it is a metal, whose electrons carry and scatter heat, so Slack's estimate is left out."]}, "run_times": {"this_calculation": ["r²SCAN+rVV10 relaxation in a fixed cell for the elastic constants, 9 runs (28 atoms, 12×12×12 k-mesh, spin-polarised): from 18 min (7 steps) to 66 min (6 steps) on 32 vCPUs, summing to 5.7 h."]}}